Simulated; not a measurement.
{"formula": "Sb2Se3", "space_group": "C2/m", "property": "point defect", "of": {"defect": "Mg on Sb's site", "site": ["Sb", "4i", 0.3044, 0, 0.8632]}, "method": {"name": "HSE06 supercell at one k-point, with the atoms held where r²SCAN+rVV10 left them after a search in PBEsol, and corrected for its size", "program": "VASP 6.6.1, with our DFT code for the band gap and the permittivities, and pydefect 0.10.1 for the correction", "known_error": "Only two deep acceptors' levels were checked, which were 0.06 and 0.13 eV deeper than measured."}, "notes": ["Only the nearest neighbours are listed, so longer bonds may be left out.", "A shallow level's depth isn't the hybrid's own, since the model takes its mass and permittivity from the study in r²SCAN.", "The remaining notes are on the crystal's structure and ground state.", "Without spin–orbit coupling, a narrow gap in r²SCAN+rVV10 of a compound of Sb, Te, Hg or Tl can be too wide as well as too narrow."], "caution": "Some of these results are doubtful; see the notes after them.", "values": {"host_band_gap_eV": 0.83, "stable_charges": [0, -1], "transition_levels": [{"charges": "0/-1", "above_valence_band_eV": 0.0, "below_conduction_band_eV": 0.83, "kind": "shallow acceptor"}]}, "structure": {"cell": {"a": 14.096, "b": 4, "c": 9.913, "beta": 96.68}, "sites": [["Sb", "4i", 0.1142, 0, 0.4524], ["Sb", "4i", 0.3044, 0, 0.8632], ["Se", "4i", 0.1245, 0, 0.9616], ["Se", "4i", 0.2761, 0, 0.3452], ["Se", "4i", 0.4689, 0, 0.7088]], "relaxed_in": "r²SCAN+rVV10", "starting_structure": "a guess, made by putting other elements into another crystal's structure, and relaxing or resizing it with learned potentials"}, "ground_state": {"method": "r²SCAN+rVV10", "program": "our DFT code", "energy_above_hull_meV_per_atom": 16, "magnetic_order": "none"}, "notes_on_the_results": {"notes": ["Charges from +1 to −1 were calculated, in a supercell of 50 atoms whose images lie 9.9 Å apart. There, at one mean-value k-point, away from Γ, VASP relaxed ten defect structures with PBEsol, and then, with r²SCAN+rVV10, the best at each charge that the defect held. A relaxation stops, often at its first step in the second functional, once it is predicted to gain under 4 meV more in the first or 8 meV in the second, and that gain is counted. One that runs out of steps may have up to 50 meV left. The size correction (after Kumagai and Oba) uses a static permittivity of 19 to 121 by axis. Of two sites it is on the one that is lowest at a charge of −1, by 0.39 eV in PBEsol. Its other charges were started only there, and on another site its levels may differ.", "VASP then ran HSE06 on two of the defect's structures and on the perfect cell, with the atoms held. Those are the states that were stable in r²SCAN or might become so, and the hybrid hasn't tested any other charge. The valence-band top is the perfect cell's highest level, moved by r²SCAN's step from its k-point to the true top, and the gap of 0.8 eV is HSE06's by our DFT code. These values leave out spin–orbit coupling, which narrows the ground state's gap by 0.07 eV.", "As the Fermi level rises through the gap, the defect's charge goes from 0 to −1. (0/−1) is shallow: no deeper state of its hole was found, and a hydrogen-like model with a calculated band mass of 0.4 free-electron masses binds it by under 0.01 eV. No positive state was found to be stable in the gap.", "Counting from the valence-band top, the study from r²SCAN+rVV10's energies, in the same gap, has (0/−1) shallow, under 0.01 eV from the valence-band top by a hydrogen-like model.", "At a charge of −1, it has 6 Se at 2.68 to 2.85 Å, where Sb had 6 Se at 2.76 to 3.00 Å.", "In HSE06 some of the charge is in a band at a charge of 0, so that state is left out.", "These further numbers aren't settled. A state at a charge of 0 isn't counted, since some of the charge is in a band. If it is counted, then by HSE06's own states, at 0 and −1, (0/−1) lies 0.06 eV inside the valence band. The energy of so spread a hole depends on the cell. At its one k-point, the perfect crystal's highest filled level lies 0.25 eV below the valence-band top, and the hole gains up to 0.09 eV by exchange with itself.", "The remaining notes are on the crystal's structure and ground state.", "The crystal lies 16 meV per atom above another structure of this formula, a measured one (COD 1537807) in space group Pnma, whose strongest bonds, judged by their lengths, form chains."]}, "run_times": {"this_property": ["Our DFT code, r²SCAN single point, 2 runs (10 atoms): 9 s (40 k-points) and 14 s (144 k-points) on 4 vCPUs (AMD EPYC).", "Our DFT code, r²SCAN single point with band energies (10 atoms, 96 k-points, bands at 141 k-points): 16 s on 16 vCPUs (AMD EPYC).", "Our DFT code, r²SCAN single point with band energies, 4 runs (10 atoms): from 12 s (96 k-points, bands at 10 k-points) to 18 s (96 k-points, bands at 39 k-points) on 4 vCPUs (AMD EPYC), summing to 61 s.", "Our DFT code, HSE06 single point with band energies (10 atoms, 60 k-points, bands at 7 k-points): 3.3 min on 16 vCPUs (AMD EPYC).", "Our DFT code, r²SCAN DFPT Γ-point phonons, permittivity and Born charges with their ground state (10 atoms, 144 k-points, further k-points of its own for the field's response): 2.8 min on 16 vCPUs (AMD EPYC).", "pydefect, finite-size charge corrections, 10 runs: 2 to 3 s each on 4 vCPUs, summing to 22 s.", "Its runs, timed or not, include those on the perfect crystal, and the semilocal search for the defect's structures."]}}